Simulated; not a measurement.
{"formula": "K4Cr2O7", "space_group": "C2", "property": "band gap", "method": {"name": "HSE06, without phonons or spin–orbit coupling", "program": "dft", "known_error": "In our tests on 44 magnetic insulators of 3d metals, HSE06 missed the measured gap, mostly an edge of absorption, by 0.7 eV on average, and was usually too wide."}, "notes": ["Coordinates of k are in the reciprocal axes of the conventional cell.", "The remaining notes are on the crystal's structure and ground state.", "r²SCAN+U can choose the wrong magnetic order, or give one to a crystal that really has none.", "With a U, an order of the d orbitals can distort a crystal far more than it really does."], "caution": "The crystal's structure or ground state is in some doubt; see the notes after the results.", "structure": {"cell": {"a": 10.167, "b": 6.218, "c": 7.153, "beta": 102.74}, "sites": [["K", "2a", 0, 0, 0], ["K", "2b", 0, 0.9962, 0.5], ["K", "4c", 0.1754, 0.5159, 0.704], ["Cr", "4c", 0.136, 0.5016, 0.1993], ["O", "2a", 0, 0.5437, 0], ["O", "4c", 0.0909, 0.2809, 0.3069], ["O", "4c", 0.1355, 0.7163, 0.3389], ["O", "4c", 0.2202, 0.9487, 0.8663]], "relaxed_in": "r²SCAN+U (U = 1 eV on Cr)", "starting_structure": "a guess, made by putting other elements into another crystal's structure, and relaxing or resizing it with learned potentials"}, "values": {"band_gap_eV": 2.38, "gap_type": "direct", "valence_top_at": "zone-boundary point k = (1, 0, 0)", "conduction_bottom_at": "zone-boundary point k = (1, 0, 0)", "least_direct_gap_eV": 2.38, "sizes_of_the_largest_moments_within_atomic_spheres_μB": {"Cr": 0.75}}, "ground_state": {"method": "r²SCAN+U", "program": "dft", "energy_above_hull_meV_per_atom": 59, "band_gap_eV": 0.67, "magnetic_order": "ferromagnetic", "kind_of_order_is_decided_in_this_method": false}, "notes_on_the_results": {"notes": ["Both edges belong to the majority spin.", "The remaining notes are on the crystal's structure and ground state.", "The crystal's relaxation began in space group C2/m with 13 atoms in the primitive cell, and didn't keep that symmetry.", "The magnetic order is undecided, since the lowest states are too close to rank with confidence.", "The gap depends on the order: in r²SCAN+U and on the same k-points, another state, with opposed spins and no net moment, has a gap that is 0.10 eV wider."]}, "run_times": {"this_property": ["HSE06 single point with band energies (13 atoms, 48 k-points, bands at 6 k-points, spin-polarised): 2.3 min on 16 vCPUs (Intel Xeon)."]}}